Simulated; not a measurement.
{"formula": "Nd3SbO7", "space_group": "Cmcm", "property": "band gap", "method": {"name": "HSE06, without phonons or spin–orbit coupling, but for the values that name the coupling", "program": "our DFT code"}, "notes": ["HSE06's band edges were sought on its k-mesh, at points where the ground state's bands lie at or near their edges, and where its own levels pointed to a narrower gap. So a place that symmetry doesn't fix is usually taken from those bands, and is only rough.", "Real 4f levels can lie within the gap, and absorb light below it.", "Coordinates of k are in the reciprocal axes of the conventional cell.", "The remaining notes are on the crystal's structure and ground state.", "Nd is calculated as trivalent, with its 4f electrons held in the core, so their moment and levels are left out. Its PAW file is pslibrary's, regenerated with an added f projector that was set by agreement with VASP.", "The ground state's values with spin–orbit coupling are our DFT code's without it, plus the changes that VASP finds in r²SCAN, since our DFT code can't add it with our PAW files that hold 4f electrons in the core."], "values": {"band_gap_eV": 4.45, "gap_type": "indirect", "valence_top_at": "zone-boundary point k = (0, 1, 0)", "conduction_bottom_at": "Γ", "least_direct_gap_eV": 4.74, "least_direct_gap_at": "near k = (0, 0.11, 0)", "band_gap_with_spin_orbit_eV": 4.44, "least_direct_gap_with_spin_orbit_eV": 4.73}, "structure": {"cell": {"a": 7.664, "b": 10.884, "c": 7.712}, "sites": [["Nd", "4a", 0, 0, 0], ["Nd", "8g", 0.2338, 0.2669, 0.25], ["Sb", "4b", 0, 0.5, 0], ["O", "4c", 0, 0.1344, 0.25], ["O", "4c", 0, 0.4391, 0.25], ["O", "4c", 0, 0.8703, 0.25], ["O", "16h", 0.19, 0.3782, 0.5282]], "relaxed_in": "r²SCAN", "starting_structure": "a calculated one from the Materials Project"}, "ground_state": {"method": "r²SCAN", "program": "our DFT code", "energy_above_hull_meV_per_atom": 0, "band_gap_eV": 3.48, "band_gap_with_spin_orbit_eV": 3.47, "magnetic_order_without_4f_moments": "none"}, "notes_on_the_results": {"notes": ["The gap with spin–orbit coupling is HSE06's, less the 0.01 eV that the coupling takes from the gap in VASP's r²SCAN on this structure. That is only an estimate. The least direct gap with it is estimated in the same way. The coupling can't be added in our DFT code, since our PAW files with 4f electrons in the core are only scalar-relativistic."], "on_the_method": {"known_error": "In our tests on crystals other than halides to which it gave 4 to 6 eV, HSE06 missed 14 measured band gaps by 0.4 eV on average, nearly always too narrow, and 28 edges of absorption by as much, either way."}}, "run_times": {"this_property": ["Our DFT code, HSE06 single point with band energies (22 atoms, 3×3×3 k-mesh, bands at 8 k-points): 4.1 min on 16 vCPUs (AMD EPYC)."]}}